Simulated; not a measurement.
{"material": "amorphous Si₆₇P₂₈K₅ oxide", "nominal_atomic_percent": {"K": 1.63, "O": 67.37, "P": 9.14, "Si": 21.86}, "how_its_cells_were_made": "The learned potential PET-MAD-S 1.6 cooled 6 melts of about 100 atoms (starting temperature 4100 to 4500 K) at 90 to 99 K/ps, with its pressure corrected to DFT's, to 45% of their starting temperature, and then to 300 K in a few ps. VASP, in r²SCAN+rVV10 without spin, then relaxed each glass's atoms and volume at 0 K. Springs kept the hot anions from pairing. So fast a quench leaves more disorder than a real glass has, and the composition may really crystallise or unmix.", "cell": "Number 4 of 6. One cell's values scatter about the glass's.", "atoms_in_the_cell": {"K": 1, "O": 65, "P": 9, "Si": 21}, "structure": {"method": "A learned potential's quench, last relaxed in r²SCAN+rVV10 by our DFT code.", "cubic_cell_side_angstrom": 10.816, "positions_angstrom": {"K": [[9.09, 2.6, 10.56]], "O": [[0.34, 10.79, 2.49], [5.26, 6.55, 7.87], [5.14, 0.1, 1.33], [6.32, 0.22, 6.15], [0.79, 3.98, 5.82], [5.32, 0.17, 8.72], [4.96, 9.29, 3.97], [4.93, 4.63, 3.75], [10.39, 2.18, 6.94], [10.53, 4.39, 3.04], [7.6, 4.9, 3.55], [6.12, 5.5, 5.8], [9.15, 3.68, 5.15], [4.09, 6.64, 10.44], [1.02, 4.77, 0.86], [6.98, 9.28, 2.38], [0.89, 7.68, 5.05], [7.78, 6.48, 7.38], [6.67, 1.66, 3.92], [6.37, 4.45, 8.06], [6.26, 7.06, 3.73], [9.6, 6.45, 4.15], [9.42, 7.29, 9.07], [7.03, 2.15, 8.85], [2.71, 0.27, 9.02], [2.38, 5.93, 6.0], [0.56, 7.51, 7.59], [7.35, 9.02, 5.11], [4.22, 1.9, 10.4], [1.33, 8.92, 9.56], [4.18, 7.77, 2.19], [5.15, 8.63, 9.38], [7.63, 7.19, 0.05], [8.65, 3.64, 7.64], [2.37, 3.55, 2.91], [3.23, 3.67, 5.97], [2.23, 1.3, 6.32], [4.5, 1.8, 5.28], [8.95, 0.48, 3.8], [7.63, 0.85, 1.55], [7.04, 10.0, 10.51], [4.61, 2.64, 2.04], [6.73, 2.77, 6.33], [0.24, 0.11, 5.26], [1.97, 7.18, 1.13], [0.51, 2.37, 1.52], [8.9, 10.79, 6.59], [3.36, 7.62, 4.63], [3.85, 5.18, 1.54], [7.19, 9.32, 7.86], [1.88, 5.96, 3.46], [2.02, 4.48, 8.05], [9.51, 7.89, 6.22], [4.12, 2.2, 7.75], [2.53, 9.51, 3.16], [10.14, 5.36, 7.08], [8.98, 5.08, 10.2], [2.95, 7.56, 8.27], [10.12, 6.94, 0.61], [2.67, 0.88, 1.45], [0.27, 10.74, 8.02], [0.63, 0.36, 10.67], [9.95, 8.93, 3.95], [8.66, 2.87, 2.66], [1.22, 6.42, 9.69]], "P": [[7.25, 3.12, 7.78], [3.41, 2.14, 6.35], [10.11, 7.65, 4.8], [1.48, 7.6, 8.76], [6.47, 5.8, 7.27], [3.67, 8.65, 3.4], [8.87, 6.55, 10.42], [1.99, 4.48, 6.59], [2.07, 6.71, 4.69]], "Si": [[7.52, 10.0, 6.42], [3.92, 4.0, 2.62], [0.78, 6.31, 0.46], [1.22, 10.56, 9.29], [0.93, 3.81, 2.17], [6.26, 9.75, 9.12], [4.39, 7.3, 9.03], [6.25, 5.5, 4.14], [7.99, 1.47, 2.99], [4.17, 1.38, 1.13], [6.1, 1.6, 5.41], [9.66, 6.81, 7.53], [1.07, 0.86, 1.36], [4.09, 1.12, 9.0], [6.49, 8.65, 3.79], [10.0, 3.77, 6.54], [9.05, 4.14, 3.63], [3.51, 6.68, 1.14], [10.37, 10.53, 3.87], [10.42, 0.61, 6.69], [6.68, 10.39, 1.22]]}}, "density": {"method": "The volume that VASP's r²SCAN+rVV10 gave after the learned potential's quench.", "known_error": "It was 4% from the measured density (root mean square) in 45 oxide glasses and dense films.", "g_per_cm3": 2.56}, "thermal_conductivity": {"method": "Calculated by the harmonic theory of Allen and Feldman, in r²SCAN+rVV10 without spin, by our plane-wave PAW DFT code. That relaxed the cell's atoms again at its volume, to 0.003 eV/Å, and found its force constants by perturbation theory, at 500 eV and Γ. They were interpolated to 4×4×4 wavevectors, with the long-ranged forces of the Born charges. A mode's diffusivity sums its couplings to the others by the heat flux, and we gave that sum's delta function a Gaussian's standard deviation of 1.6 meV, which is four spacings of the lower half of the modes. The modes have Bose–Einstein statistics, and the structure is frozen at every temperature. Anharmonicity, the long free paths of sound waves, any electrons' heat and a film's interfaces are left out.", "known_error": "It usually reads low, and it failed its check on films. For about 55 bulk oxide glasses at room temperature, it gave a median 0.8 of the measured value, and 0.65 to 1.1 for eight in ten. About a quarter of those were measured as diffusivities, which we multiplied by our own heat capacities. For 19 oxide and nitride films the median was 0.8 too, but that range was 0.5 to 1.6, and it predicted the changes between one laboratory's films no better than assuming none. In–Zn and In–Ga–Zn oxides read 0.45 to 0.75, and no oxide of Hf or Zr could be checked. Other temperatures are nearly unchecked, and the cold values can be much lower still, as Si₃N₄'s was at 100 K.", "at_300_k_w_per_m_k": 0.963, "along_x_y_and_z_at_300_k_w_per_m_k": [0.931, 1.01, 0.946], "by_temperature_w_per_m_k": {"100 K": 0.461, "150 K": 0.651, "200 K": 0.787, "250 K": 0.887, "300 K": 0.963, "400 K": 1.07, "500 K": 1.13, "600 K": 1.18}}, "dielectric_response": {"method": "Perturbation theory in r²SCAN+rVV10 by our DFT code, on a shifted 2×2×2 mesh, with the ions' part from the harmonic modes at Γ. One soft mode can dominate that part in a cell.", "known_error": "These weren't themselves checked against measurements. In 356 oxide cells both constants were a median 2% above those of a method in VASP, whose static constant erred by about 25% against measured oxides. That one was 1.6 to 1.8 times too high for five of nine films with much La or Zr, and only 0.4 to 0.6 of the four highest measured constants, those of Nb₂O₅, SrTa₂O₆, LaLuO₃ and a bismuth borate.", "electronic_dielectric_constant": 2.35, "static_dielectric_constant": 5.0, "mean_born_charges_e": {"K": 1.23, "O": -1.61, "P": 3.44, "Si": 3.46}}, "run_times": ["r²SCAN+rVV10 relaxation, perturbation theory with a field and Allen–Feldman sums in our DFT code (96 atoms): 398 s on 16 vCPUs (AMD EPYC)."]}